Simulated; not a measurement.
{"material": "amorphous Ge₃₈Sb₂₉Se₃₃", "nominal_atomic_percent": {"Ge": 38.0, "Sb": 29.0, "Se": 33.0}, "how_its_cells_were_made": "A learned potential (a NEP) cooled 6 melts of about 100 atoms (starting temperature 1200 K) at 0.7 K/ps, under 0.3 GPa, and another, PET-MAD, annealed them. VASP, in r²SCAN+rVV10 without spin, then relaxed each glass's atoms and volume at 0 K. The melts were cooled under a load, which was chosen to bring six trial glasses near their measured densities. So fast a quench leaves more disorder than a real glass has, and the composition may really crystallise or unmix.", "cell": "Number 6 of 6. One cell's values scatter about the glass's.", "atoms_in_the_cell": {"Ge": 39, "Sb": 30, "Se": 34}, "structure": {"method": "A learned potential's quench, last relaxed in r²SCAN+rVV10 by our DFT code.", "cubic_cell_side_angstrom": 14.209, "positions_angstrom": {"Ge": [[12.11, 8.97, 12.28], [8.0, 2.45, 10.29], [1.29, 1.82, 14.17], [11.13, 2.21, 1.97], [3.19, 8.92, 1.38], [0.55, 11.27, 7.1], [1.77, 5.54, 13.42], [12.73, 0.3, 2.36], [3.79, 3.97, 13.28], [7.9, 4.06, 1.01], [0.21, 7.35, 5.89], [11.34, 2.93, 5.48], [4.57, 11.49, 13.65], [0.48, 6.61, 8.25], [13.11, 12.07, 8.69], [4.87, 5.65, 2.6], [2.11, 7.82, 12.15], [6.8, 10.51, 2.19], [8.08, 5.76, 9.44], [2.39, 10.54, 8.56], [2.72, 6.81, 2.58], [7.13, 8.28, 0.93], [13.87, 7.38, 11.65], [9.53, 3.84, 11.78], [9.96, 1.26, 0.01], [3.88, 8.52, 8.56], [8.24, 12.78, 11.21], [4.36, 10.57, 2.77], [12.87, 5.77, 4.7], [10.8, 11.86, 7.64], [1.54, 3.19, 8.22], [10.21, 9.75, 4.43], [4.95, 12.03, 5.79], [8.01, 3.85, 3.53], [2.49, 7.09, 5.05], [13.37, 9.59, 5.93], [14.19, 1.26, 7.38], [6.18, 11.77, 9.64], [2.18, 0.1, 10.51]], "Sb": [[3.2, 1.2, 5.1], [9.45, 11.12, 0.36], [9.47, 5.67, 13.73], [8.05, 13.05, 7.81], [9.45, 1.62, 4.05], [12.11, 13.25, 4.7], [5.98, 9.1, 10.11], [5.57, 14.04, 4.2], [4.7, 3.84, 10.69], [12.6, 10.63, 3.59], [12.05, 4.79, 0.62], [8.62, 6.17, 4.81], [9.81, 7.72, 2.75], [13.55, 4.83, 12.32], [1.1, 12.08, 2.23], [12.58, 7.07, 2.38], [4.09, 12.64, 8.2], [4.78, 4.68, 6.68], [5.41, 3.51, 4.07], [13.29, 13.63, 12.68], [2.69, 6.53, 9.79], [8.37, 11.69, 4.07], [10.93, 9.17, 6.99], [5.0, 7.65, 6.26], [13.48, 11.08, 11.15], [9.81, 8.93, 10.81], [6.85, 1.09, 6.46], [4.21, 1.43, 7.73], [0.77, 13.5, 5.56], [7.6, 7.96, 8.02]], "Se": [[0.91, 0.78, 2.29], [6.72, 12.29, 0.55], [11.74, 1.59, 7.37], [3.35, 10.45, 4.92], [13.45, 3.4, 4.41], [1.66, 13.75, 13.01], [5.69, 5.19, 0.34], [13.18, 8.07, 9.41], [9.26, 0.44, 9.71], [13.82, 0.04, 9.53], [1.25, 9.96, 0.53], [10.19, 11.44, 10.12], [4.79, 12.59, 11.49], [10.88, 5.3, 6.13], [3.74, 1.95, 0.3], [2.37, 4.75, 5.7], [11.57, 9.48, 0.28], [7.65, 1.94, 14.11], [1.83, 10.65, 10.93], [10.41, 5.41, 10.16], [12.82, 12.57, 0.84], [10.1, 13.22, 13.11], [7.81, 3.69, 8.24], [3.62, 12.75, 1.98], [6.69, 5.62, 11.39], [1.24, 5.24, 1.55], [13.68, 4.49, 8.5], [7.02, 10.76, 6.11], [6.32, 7.45, 3.24], [8.19, 9.88, 12.6], [5.96, 1.52, 11.0], [1.88, 2.56, 10.73], [4.9, 8.8, 13.85], [11.2, 2.18, 12.33]]}}, "density": {"method": "The volume that VASP's r²SCAN+rVV10 gave after the learned potential's quench.", "known_error": "It was about 4% under the measured density in 32 chalcogenide glasses and films.", "g_per_cm3": 5.31}, "thermal_conductivity": {"method": "Calculated by the harmonic theory of Allen and Feldman, in r²SCAN+rVV10 without spin, by our plane-wave PAW DFT code. That relaxed the cell's atoms again at its volume, to 0.003 eV/Å, and found its force constants by perturbation theory, at 300 eV and Γ. They were interpolated to 4×4×4 wavevectors. The long-ranged forces of the Born charges are left out in this cell, where the filled and empty levels at that k-point, which may be a defect's, lie within 0.5 eV, and the levels there are smeared by 0.05 eV. A mode's diffusivity sums its couplings to the others by the heat flux, and we gave that sum's delta function a Gaussian's standard deviation of 0.38 meV, which is four spacings of the lower half of the modes. The modes have Bose–Einstein statistics, and the structure is frozen at every temperature. Anharmonicity, the long free paths of sound waves, any electrons' heat and a film's interfaces are left out.", "known_error": "It usually reads low, and it failed its check on changes. For about 35 chalcogenide glasses and films at room temperature, it gave a median of about 0.75 of the measured value, and 0.6 to 1.15 for eight in ten. Most bulk selenides read about 0.7, as did Ge₂Sb₂Te₅, the best-measured film, while one laboratory's films and two Te-rich glasses mostly read high. It followed the changes among bulk Ge–Ga–Se glasses, but among like tellurides it did worse than assuming none. Other temperatures are unchecked, and many such glasses soften or crystallise below 600 K.", "at_300_k_w_per_m_k": 0.18, "along_x_y_and_z_at_300_k_w_per_m_k": [0.196, 0.172, 0.173], "by_temperature_w_per_m_k": {"100 K": 0.164, "150 K": 0.173, "200 K": 0.177, "250 K": 0.179, "300 K": 0.18, "400 K": 0.181, "500 K": 0.182, "600 K": 0.182}}, "run_times": ["r²SCAN+rVV10 relaxation, perturbation theory and Allen–Feldman sums in our DFT code (103 atoms): 966 s on 16 vCPUs (AMD EPYC)."]}